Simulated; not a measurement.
{"material": "amorphous SiO₂/largely crystalline HfO₂ with an oxide layer of 75% Sc and 25% P", "family": "dipole layers between amorphous silica and largely crystalline hafnia", "design": {"dopant": "P", "codopant": "Sc", "share": 75}, "added_cations_1e14_per_cm2": {"P": 1.81, "Sc": 5.44}, "method": "Learned potentials made this structure. NEP89 quenched the two films, and PET-MAD relaxed them, and then, with every mass set to 25 u, melted the middle of the stack at 5000 K, held it at 3200 K for 4.5 ps, cooled it to 1400 K in 9 ps and then to 100 K, and relaxed it. r²SCAN at 500 eV (PAW, Γ point, dipole correction) then relaxed it for up to 12 steps, towards 0.12 eV/Å. Atoms tagged 0 stayed where the potentials put them, and those tagged 2 moved as one body. The undoped stacks' and crystalline oxides' values were calculated beforehand in the DFT code, with the same PAW files. A threshold shift is the vacuum step of a blank, which is the same stack with a layer of HfO₂, less this stack's. In trials with P alone, no chain of bonds joined the silica to the hafnia in 3 of 16 cells. The shift of such a cell is that of two separate faces with the oxide between them, and not of a bonded gate stack.", "check_against_measurements": "This method missed its check: for six elements, differences between mean shifts were 0.32 V off, where 0.25 was allowed and predicting no change gives 0.44. That supports a large change's direction, and not its size. The other quantities are unchecked. No measured shift was compared for P. Measured with Sc alone, in other stacks: −0.05 V for a whole film of its oxide, with fixed charge taken out (Adachi et al., ECS Transactions 11(4), 157, 2007).", "limits": "There is no silicon channel, gate metal or fixed charge, and the layer was put at the interface by hand. The potentials have no explicit long-range electrostatics. PET-MAD's energies favour large dipoles more than r²SCAN's do, so it probably exaggerates differences between layers. The slab's free faces can set its gap. The melt's height is fixed by an assumed volume for each oxide, which the added thickness mostly repeats.", "note": "This is one small glass. Its step scatters from glass to glass by 0.6 to 1.2 V, depending on the layer, so only the mean of many is a prediction. A state's shares are as the DFT code divides it among the atoms, and another division would give other shares.", "zero_of_the_shifts": "The blank only adds HfO₂ to HfO₂, which should shift nothing, yet its vacuum step lies 0.26 ± 0.05 V from that of the stack with no layer, for an unknown cause. So the zero of these shifts is unsure by about that much, and those from the blank were mostly more negative than the measured ones. This layer's mean shift is negative from the blank and positive from the stack with no layer, so the calculation doesn't show which way it moves a threshold.", "threshold_shift_of_all_cells_V": {"mean": -0.219, "standard_error": 0.077, "cells": 128, "mean_from_the_stack_with_no_layer": 0.046}, "r2SCAN": {"vacuum_step_hafnia_less_silica_eV": -2.07, "slab_gap_eV": 4.04, "highest_filled_state_shares": {"O": 0.95, "Si": 0.02, "Hf": 0.02, "P": 0.0, "Sc": 0.01}, "lowest_empty_state_shares": {"O": 0.39, "Si": 0.0, "Hf": 0.6, "P": 0.0, "Sc": 0.0}, "threshold_shift_V": 1.303, "largest_force_left_eV_per_angstrom": 0.112, "dopants": {"P": {"effective_coordination_number": 3.95, "oxygen_bond_angstrom": 1.537, "share_of_its_oxygens_on_Si": 0.0, "share_of_its_oxygens_on_Hf": 0.75}, "Sc": {"effective_coordination_number": 4.27, "oxygen_bond_angstrom": 2.029, "share_of_its_oxygens_on_Si": 0.39, "share_of_its_oxygens_on_Hf": 0.61}}, "Si_O_Si_bridges": 41, "oxygens_on_one_Si": 14, "O_O_bonds": 0}, "structure_from_the_learned_potentials": {"cell_angstrom": [10.5, 10.5, 29.0], "elements": "O Si Si O O Si Si O O Si O O O O O O Si Si O O O O O Si O O O O O Si O O Si Si Si O O O O O Si O Si O O Si O Si O O O O O O Si Si Si O Si O Si O O O O O Si Si Si O O O O O Hf O O O O O Hf O Hf O Hf O O O O Hf O O O O O Hf O Hf Hf O Hf O O Hf Hf O O O O Hf O O Hf O O Hf Hf O Hf Hf O Hf Hf O O O Hf O O O O Hf O Hf O O Hf Hf O O O O O O O O O P O O Sc O O Sc O O P Sc Sc O O Sc Sc O O O", "tags": "1000100101101101111100110000111110100111001011001001100111001011001001112222122121212212112222211222212112121122122112121111112121122112221111111111111111111111111111", "positions_angstrom": [[1.016, 5.15, 12.5], [0.858, 0.258, 6.472], [0.683, 7.931, 6.124], [0.767, 7.976, 7.754], [6.964, 2.226, 12.941], [5.648, 7.048, 6.378], [1.409, 3.101, 6.537], [5.522, 4.087, 11.517], [6.904, 7.275, 5.326], [1.318, 1.511, 12.202], [10.441, 8.972, 12.055], [8.52, 2.298, 7.999], [1.873, 2.556, 13.257], [6.185, 9.835, 11.896], [2.857, 6.079, 7.844], [2.023, 0.042, 12.353], [10.011, 6.517, 16.578], [6.716, 9.169, 13.318], [8.263, 8.155, 10.82], [1.853, 9.007, 10.14], [10.346, 3.455, 6.279], [1.143, 9.414, 5.59], [0.282, 4.028, 10.136], [9.322, 9.334, 10.878], [4.306, 6.373, 5.722], [8.108, 4.556, 6.778], [7.948, 8.412, 7.411], [8.141, 2.042, 5.526], [8.408, 0.15, 11.027], [7.634, 2.63, 9.422], [9.481, 6.027, 11.245], [1.478, 6.305, 10.123], [5.249, 5.708, 11.403], [8.178, 8.204, 5.79], [6.832, 10.492, 10.571], [1.36, 10.481, 7.995], [1.685, 6.778, 5.596], [1.633, 1.875, 10.628], [6.396, 9.446, 9.405], [2.415, 7.986, 12.545], [8.206, 0.493, 6.08], [6.148, 6.028, 7.527], [7.004, 3.607, 12.077], [6.993, 0.261, 7.175], [0.87, 9.729, 18.066], [1.64, 9.104, 11.749], [1.627, 2.932, 8.124], [8.802, 3.104, 6.603], [9.953, 9.486, 9.433], [5.395, 8.51, 7.108], [6.852, 3.969, 9.029], [8.13, 3.184, 10.902], [4.183, 6.241, 10.285], [9.749, 0.4, 6.594], [2.838, 5.842, 6.25], [1.602, 3.187, 9.701], [8.186, 6.584, 10.481], [6.679, 6.273, 10.883], [6.639, 9.308, 7.843], [1.596, 1.596, 5.904], [0.45, 5.387, 11.038], [2.412, 4.269, 5.964], [4.933, 6.333, 12.892], [6.595, 1.432, 9.843], [9.667, 7.594, 5.6], [8.064, 9.692, 5.085], [2.872, 5.735, 9.47], [0.899, 9.18, 8.845], [7.376, 5.182, 8.095], [8.377, 6.127, 8.938], [7.572, 7.752, 13.631], [2.9, 4.149, 9.843], [4.625, 6.513, 22.104], [4.295, 8.263, 23.915], [3.146, 10.013, 23.489], [7.103, 4.763, 23.868], [8.356, 8.166, 19.955], [9.548, 8.266, 23.912], [7.146, 10.016, 21.909], [2.68, 6.273, 15.151], [0.482, 1.263, 22.382], [3.271, 5.028, 19.539], [5.739, 4.762, 22.39], [8.771, 10.279, 18.569], [3.149, 3.013, 23.486], [1.851, 4.768, 23.865], [4.029, 2.657, 19.246], [7.152, 6.507, 21.907], [9.42, 3.267, 14.504], [7.168, 9.916, 19.767], [4.622, 3.013, 22.096], [4.621, 10.016, 22.104], [9.873, 6.517, 22.099], [1.85, 1.263, 23.855], [9.547, 4.768, 23.915], [1.995, 9.923, 19.758], [5.723, 6.5, 18.369], [8.402, 6.514, 23.492], [5.737, 1.265, 22.393], [9.545, 1.259, 23.91], [8.4, 3.014, 23.497], [8.894, 7.597, 17.077], [1.897, 3.017, 21.902], [2.256, 3.174, 19.918], [3.704, 7.863, 14.056], [7.152, 3.014, 21.911], [3.178, 8.093, 19.895], [9.873, 3.017, 22.107], [1.316, 1.306, 20.156], [8.628, 1.52, 13.666], [9.866, 10.013, 22.094], [7.106, 8.263, 23.861], [1.953, 6.511, 19.591], [1.897, 10.01, 21.902], [1.901, 6.513, 21.902], [8.16, 3.519, 16.128], [9.793, 8.475, 18.628], [4.291, 1.268, 23.914], [4.668, 8.29, 18.519], [3.149, 6.512, 23.49], [3.566, 10.208, 18.569], [5.031, 1.227, 18.245], [7.14, 6.446, 19.838], [6.903, 4.927, 15.817], [0.79, 4.732, 20.193], [3.119, 1.698, 16.824], [0.488, 4.767, 22.388], [10.217, 9.892, 15.504], [1.854, 8.265, 23.859], [9.672, 4.934, 16.653], [0.664, 8.252, 20.208], [8.4, 10.013, 23.491], [7.103, 1.268, 23.87], [5.08, 4.402, 18.531], [5.844, 8.341, 20.225], [4.293, 4.759, 23.909], [0.486, 8.267, 22.384], [5.735, 8.264, 22.39], [4.908, 6.948, 15.704], [5.958, 1.013, 20.059], [5.976, 4.805, 20.286], [9.055, 2.688, 17.813], [8.579, 5.379, 19.217], [2.846, 9.102, 15.301], [0.522, 6.649, 17.979], [8.014, 10.069, 13.785], [6.06, 2.844, 17.635], [1.885, 2.602, 16.689], [8.024, 1.49, 15.683], [1.916, 3.733, 15.715], [6.561, 6.042, 14.247], [5.331, 9.027, 14.086], [4.017, 4.838, 16.837], [1.631, 10.193, 16.186], [0.742, 1.606, 16.342], [10.369, 6.94, 15.078], [3.673, 6.216, 16.304], [0.824, 4.006, 14.028], [9.518, 8.539, 14.22], [7.466, 4.796, 13.051], [10.235, 1.328, 12.528], [9.378, 0.847, 16.958], [9.974, 4.267, 18.574], [6.02, 9.82, 18.044], [1.432, 3.243, 18.058], [3.197, 7.076, 17.554]]}, "structure_after_r2SCAN": {"cell_angstrom": [10.5, 10.5, 29.0], "elements": "O Si Si O O Si Si O O Si O O O O O O Si Si O O O O O Si O O O O O Si O O Si Si Si O O O O O Si O Si O O Si O Si O O O O O O Si Si Si O Si O Si O O O O O Si Si Si O O O O O Hf O O O O O Hf O Hf O Hf O O O O Hf O O O O O Hf O Hf Hf O Hf O O Hf Hf O O O O Hf O O Hf O O Hf Hf O Hf Hf O Hf Hf O O O Hf O O O O Hf O Hf O O Hf Hf O O O O O O O O O P O O Sc O O Sc O O P Sc Sc O O Sc Sc O O O", "tags": "1000100101101101111100110000111110100111001011001001100111001011001001112222122121212212112222211222212112121122122112121111112121122112221111111111111111111111111111", "positions_angstrom": [[1.141, 5.213, 12.557], [0.858, 0.258, 6.472], [0.683, 7.931, 6.124], [0.767, 7.976, 7.754], [7.079, 2.152, 12.882], [5.648, 7.048, 6.378], [1.409, 3.101, 6.537], [5.617, 4.03, 11.494], [6.904, 7.275, 5.326], [1.515, 1.426, 12.093], [10.56, 8.917, 12.053], [8.52, 2.298, 7.999], [2.05, 2.53, 13.093], [6.26, 9.762, 11.914], [2.857, 6.079, 7.844], [2.208, -0.041, 12.315], [10.307, 6.37, 16.487], [6.851, 9.073, 13.307], [8.377, 8.106, 10.831], [1.889, 8.951, 10.104], [10.346, 3.455, 6.279], [1.143, 9.414, 5.59], [0.452, 3.906, 10.295], [9.4, 9.313, 10.916], [4.306, 6.373, 5.722], [8.108, 4.556, 6.778], [7.948, 8.412, 7.411], [8.141, 2.042, 5.526], [8.457, 0.115, 11.11], [7.649, 2.626, 9.406], [9.581, 5.949, 11.213], [1.566, 6.231, 10.128], [5.355, 5.648, 11.366], [8.178, 8.204, 5.79], [6.885, 10.462, 10.596], [1.36, 10.481, 7.995], [1.685, 6.778, 5.596], [1.857, 1.752, 10.523], [6.462, 9.427, 9.42], [2.559, 7.914, 12.486], [8.206, 0.493, 6.08], [6.148, 6.028, 7.527], [7.093, 3.549, 12.05], [6.993, 0.261, 7.175], [1.183, 9.522, 18.004], [1.76, 9.037, 11.716], [1.627, 2.932, 8.124], [8.802, 3.104, 6.603], [9.982, 9.539, 9.464], [5.395, 8.51, 7.108], [6.852, 3.969, 9.029], [8.215, 3.166, 10.86], [4.279, 6.196, 10.264], [9.749, 0.4, 6.594], [2.838, 5.842, 6.25], [1.741, 3.121, 9.698], [8.291, 6.536, 10.468], [6.783, 6.23, 10.881], [6.639, 9.308, 7.843], [1.596, 1.596, 5.904], [0.569, 5.332, 11.083], [2.412, 4.269, 5.964], [5.063, 6.248, 12.868], [6.653, 1.407, 9.876], [9.667, 7.594, 5.6], [8.064, 9.692, 5.085], [2.956, 5.694, 9.452], [0.899, 9.18, 8.845], [7.376, 5.182, 8.095], [8.426, 6.1, 8.914], [7.724, 7.657, 13.611], [3.029, 4.101, 9.787], [4.98, 6.294, 22.01], [4.65, 8.043, 23.821], [3.501, 9.794, 23.395], [7.459, 4.544, 23.775], [8.668, 7.982, 19.88], [9.903, 8.047, 23.818], [7.501, 9.797, 21.816], [2.922, 6.077, 15.104], [0.838, 1.044, 22.289], [3.563, 4.806, 19.441], [6.094, 4.543, 22.297], [9.072, 10.098, 18.473], [3.504, 2.794, 23.393], [2.206, 4.549, 23.771], [4.31, 2.441, 19.184], [7.507, 6.288, 21.814], [9.658, 3.162, 14.277], [7.479, 9.722, 19.67], [4.977, 2.794, 22.002], [4.976, 9.797, 22.011], [10.228, 6.298, 22.005], [2.205, 1.044, 23.761], [9.902, 4.549, 23.822], [2.311, 9.7, 19.671], [6.023, 6.301, 18.289], [8.757, 6.294, 23.398], [6.092, 1.046, 22.3], [9.9, 1.04, 23.817], [8.756, 2.795, 23.403], [9.151, 7.382, 17.043], [2.252, 2.798, 21.809], [2.53, 2.953, 19.81], [3.855, 7.703, 13.971], [7.508, 2.795, 21.817], [3.496, 7.874, 19.815], [10.228, 2.798, 22.013], [1.607, 1.081, 20.086], [8.793, 1.421, 13.463], [10.222, 9.794, 22.0], [7.461, 8.044, 23.767], [2.266, 6.303, 19.482], [2.252, 9.791, 21.808], [2.256, 6.294, 21.809], [8.485, 3.433, 15.939], [10.088, 8.29, 18.55], [4.646, 1.049, 23.821], [4.98, 8.085, 18.439], [3.504, 6.293, 23.396], [3.883, 9.993, 18.515], [5.314, 1.025, 18.182], [7.456, 6.249, 19.733], [7.219, 4.861, 15.816], [1.091, 4.521, 20.09], [3.332, 1.445, 16.761], [0.843, 4.548, 22.294], [10.376, 9.721, 15.492], [2.209, 8.046, 23.765], [10.037, 4.769, 16.489], [0.978, 8.032, 20.12], [8.755, 9.793, 23.397], [7.458, 1.048, 23.776], [5.366, 4.198, 18.447], [6.166, 8.139, 20.131], [4.648, 4.54, 23.816], [0.842, 8.048, 22.29], [6.09, 8.045, 22.297], [5.144, 6.798, 15.647], [6.27, 0.812, 19.99], [6.316, 4.596, 20.182], [9.299, 2.567, 17.648], [8.915, 5.23, 19.089], [2.993, 8.892, 15.247], [0.82, 6.47, 17.875], [8.166, 9.972, 13.739], [6.293, 2.634, 17.546], [2.131, 2.383, 16.584], [8.289, 1.41, 15.499], [2.227, 3.516, 15.627], [6.725, 5.96, 14.26], [5.478, 8.888, 14.089], [4.316, 4.651, 16.742], [1.814, 10.013, 16.122], [0.96, 1.437, 16.193], [10.608, 6.865, 14.999], [3.935, 6.027, 16.238], [1.07, 3.941, 13.986], [9.668, 8.418, 14.164], [7.574, 4.712, 13.039], [10.437, 1.196, 12.385], [9.565, 0.704, 16.816], [10.276, 4.083, 18.439], [6.328, 9.623, 17.956], [1.685, 3.013, 17.96], [3.469, 6.864, 17.501]]}, "run_times": ["melt and quench of 2 cells with the learned potential PET-MAD, 64 runs (166 atoms): 2,189 to 5,757 s each on 4 vCPUs (AMD EPYC, Intel Xeon).", "r²SCAN relaxation, 128 runs (166 atoms): 149 to 872 s each on 16 vCPUs (AMD EPYC, Intel Xeon).", "HSE06 single point, 4 runs (166 atoms): 520 to 951 s each on 16 vCPUs (AMD EPYC, Intel Xeon)."]}